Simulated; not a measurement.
{"formula": "ZrFe4Cu", "space_group": "F-43m", "property": "optical response and colour of a metal", "method": {"name": "r²SCAN", "program": "dft", "known_error": "In our tests on 21 metals, its reflectance near 633 nm missed the measured one by 4 percentage points in the median, but by 19 to 28 in copper, TiN and AuAl₂, and in an earlier test by 38 in VN."}, "notes": ["The spectrum is that of independent particles, without local fields or spin–orbit coupling. The free electrons' damping isn't calculated, but taken as 0.1 eV. The transitions between bands are smeared by 0.1 eV, and their lifetimes, which would smooth peaks and dips, are left out.", "A reflectance is a flat surface's at normal incidence, and the colour is that of its mirror reflection in daylight. They and ε are means over polarisations. The film is free-standing and has that mean ε, and the sunlight is AM1.5G. The sphere is far smaller than the wavelength, and a value for a range is a mean over photon energy.", "These are the figures of the magnetic order that is given, and can change much with that order. The plasma energy and colour can be far off if the moments are false.", "The lowest plasmon is taken as the first energy at which ε₁ rises through zero with an ε₂ under 2, or under 5 if that zero is sharp. The strongest peak of energy loss can lie far higher. Over 8 eV ε₁ often grazes zero, so the plasmon can be many eV wide, and another zero could have counted. Its energy hasn't been tested against measurement.", "The remaining notes are on the crystal's structure and ground state.", "r²SCAN puts the magnetic metals Cr, Fe and Co too low in energy beside many of their compounds, so one that has been made can seem unstable, most of all where that element is among its competing phases.", "r²SCAN can give a metal moments that are too large, or that the real one lacks, and can choose the wrong order."], "structure": {"cell": {"a": 6.885}, "sites": [["Zr", "4a", 0, 0, 0], ["Fe", "16e", 0.6256, 0.6256, 0.6256], ["Cu", "4c", 0.25, 0.25, 0.25]], "relaxed_in": "r²SCAN", "starting_structure": "a calculated one from the Alexandria database"}, "values": {"unscreened_plasma_energy_of_free_electrons_eV": 3.25, "lowest_plasmon_eV": 10.75, "interband_onset_eV": null, "reflectance_percent": {"450 nm": 51, "550 nm": 58, "633 nm": 60, "650 nm": 61}, "permittivity_at_633_nm": {"ε1": -4.7, "ε2": 24}, "interband_ε2": {"0.5 eV": 79, "0.75 eV": 70, "1 eV": 57, "1.25 eV": 42, "1.5 eV": 31, "2 eV": 23, "3 eV": 14, "5 eV": 8.3}, "plasmonic_quality_−ε1/ε2_at_633_nm": 0.2, "colour_CIELAB": {"L*": 81, "a*": -2, "b*": 7, "C*": 7}, "sunlight_absorbed_by_an_opaque_piece_percent": 38, "daylight_through_a_10_nm_film_percent": 21, "absorption_of_a_small_sphere_in_water_um2_per_um3": {"400 to 700 nm": 16, "700 to 1350 nm": 4.0}, "mean_interband_ε2_from_800_to_2500_nm": 57}, "ground_state": {"method": "r²SCAN", "program": "dft", "energy_above_hull_meV_per_atom": 128, "magnetic_order": "ferrimagnetic"}, "notes_on_the_results": {"notes": ["The mean ε₁ first rises through zero at 0.34 eV, but with an ε₂ of 74 that is too damped to count as a plasmon. The lowest zero that is sharp, or has little loss, is the plasmon at 10.75 eV.", "Up to 8 eV, the mean ε₂ of the transitions between bands has a local peak of 100 at 0.6 eV. It is already over 1 at 0.3 eV, the lowest energy that is looked at, so no onset is given. A clear window, in which it stays under 1 just above the plasmon, is looked for only where the plasmon lies under 5 eV.", "The absorption of a small sphere of it in water has no strong, clear peak between 0.5 and 5 eV, but rises to 65 μm² per μm³ by 5 eV. The sphere's plasmon needs ε₁ near −3.5 and a small ε₂."]}, "run_times": {"this_property": ["r²SCAN single point with independent-particle optics (6 atoms, 10×10×10 k-mesh, 105 bands, k·p interpolation between the k-points, spin-polarised): 88 s on 4 vCPUs (AMD EPYC)."]}}